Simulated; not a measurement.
{"reaction": "IrI3 + NH3 → IrI2(NH2) + HI", "what": "Exchange of I in iridium triiodide with NH3, in the gas", "ligands": {"NH2": "amido"}, "about": "Each species is calculated as one uncharged molecule in vacuum, in its lowest form found, whatever its form in a real solid, liquid or vapour. Molecules are chosen to fill series, and some have never been made.", "series": ["Exchange of I in MI3 with NH3, in the gas", "Exchange of X in IrX3 with NH3, in the gas", "Exchange of I in IrI3 with a co-reactant, in the gas"], "method": {"program": "The DFT code, in Gaussian basis sets, with all electrons and scalar relativity (X2C).", "structures": "Shapes, conformers and spins were searched with the learned potential OrbMol-v2. The lowest few of each spin were then relaxed in PBE0-D3(BJ), which also gave the harmonic vibrations. That used x2c-TZVPPall on C and H, and the energies' basis on other atoms.", "energies": "Single points on those structures, each with a search for lower electronic states, in x2c-TZVPPall (quadruple zeta from K on) with added diffuse functions, and with no counterpoise correction. Open shells are unrestricted, and so is a singlet where that lowers it. Each species has the spin that is lowest in ωB97M-V, which is the main method. ωB97M(2) is a double hybrid. Its second-order term can fail badly for a partly filled d shell, above all in the first row.", "CCSD(T)": "On restricted Hartree–Fock orbitals, in x2c-TZVPPall, plus MP2's change on going to x2c-QZVPPall with added diffuse functions. Hf to Hg instead have cc-pwCVTZ-PP and cc-pwCVQZ-PP, with core potentials. The valence is correlated, with any shells just under it, and the rest is frozen. It isn't extrapolated to a complete basis. Where CCSD(T)'s reference wasn't Hartree–Fock's lowest determinant, both runs of MP2 kept that reference, by maximum overlap. ", "thermal_terms": "An ideal gas at 1 bar, of rigid rotors with PBE0-D3(BJ)'s unscaled harmonic vibrations. The entropy of modes under about 100 cm⁻¹ is damped by Grimme's formula. Only one conformer counts, so entropies and free energies of floppy molecules are rough. All the methods share these terms, and the spin–orbit shift.", "charges_and_bond_orders": "Intrinsic charges and spin populations come from the DFT code's own form of intrinsic atomic orbitals, and bond orders are Wiberg–Mayer indices in similar orbitals.", "spin_orbit_coupling": "Its shift is that of self-consistent two-component PBE0, in a triple-zeta basis with spin–orbit core potentials on heavy atoms. A light degenerate radical has its first-order lowering instead, and a free F, Cl or Br atom has its hydride's shift plus that lowering (an atom's from the DFT code's built-in PBE atom)."}, "check_against_measurements": "This reaction counts as unchecked, as the check had too few cases like it. On 30 measured exchange enthalpies (nearly all the mean, per ligand, of replacing all of a centre's halides, methyls or hydrides with HF or water), ωB97M-V is off by a mean of 5 kJ/mol (11%), and passes the marks that were set beforehand.", "check_of_the_search": "Of 139 random reactions that were searched again, with 2.5 times the effort and other random starts, 0 of 263 species and 2 of 32 saddles came out over 4 kJ/mol lower. The largest fall in a barrier was 41 kJ/mol (13%). The reaction enthalpies moved by a mean of 0.1 kJ/mol (0.04%). That leaves out 1 whose repeat hadn't ended.", "doubts": ["Some of these results are doubtful; see the notes after them."], "products_less_reactants": {"enthalpy_at_298_K_kJ_per_mol": {"ωB97M-V": 41.1, "PBE0-D3(BJ)": 52.4, "r²SCAN-D4": 57.7, "ωB97M(2)": 41.5, "CCSD(T)": 40.2}, "agreement": "The 5 values agree on its sign. They span 18 kJ/mol, or 43% of ωB97M-V's.", "its_parts_kJ_per_mol": {"ωB97M-V electronic energy": 35.6, "spin–orbit shift": 16.5, "PBE0-D3(BJ) zero-point energy": -8.8, "heating to 298 K": -2.2}, "PBE0-D3(BJ)_entropy_at_298_K_J_per_mol_K": -15, "ωB97M-V_Gibbs_energy_at_1_bar_kJ_per_mol": {"298 K": 46, "500 K": 47, "700 K": 48}, "D3(BJ)_dispersion's_part_of_PBE0's_value_kJ_per_mol": 3.0}, "barrier": {"path": "One step, in the reactant's spin, in which one molecule of the co-reactant binds to the centre, and passes a hydrogen to the leaving ligand's donor atom. No other mechanism was searched, and one may be faster. No saddle in the product's spin was searched, nor the crossing to it, so the real rate may be higher or lower by powers of ten. Any complex of the two reactants isn't calculated here. Where a Lewis acid meets a base such as NH3 or H2O, the barrier from their complex can be higher by 100 kJ/mol or more.", "search": "It's the lowest found in 16 tries with the learned potential OrbMol-v2, refined in PBE0-D3(BJ). It was followed downhill to both sides in PBE0-D3(BJ) too.", "check_against_measurements": "This kind of step is unchecked, as the check had no such case. A check on 9 measured activation energies (of β-hydride elimination from alkyls of B, Al and Ga, and of the decay of SiH4, Si2H6 and GeH4) missed its marks, as only 5 gave a saddle in PBE0. With ωB97M-V added for such saddles, 9 of the same cases give one, and ωB97M-V is off by a mean of 10 kJ/mol (6.3%), and most on Si2H6, whose saddle lies under its products. Its changes between like molecules are 83% off, and too few are clear for a verdict.", "notes": ["The saddle is a triplet, and leads to products of that spin or to their complex. Reaching the singlet product needs a change of spin, and a saddle in that spin may lie lower."], "from_the_separate_reactants_to_the_saddle_without_tunnelling": {"enthalpy_at_298_K_kJ_per_mol": {"ωB97M-V": 46.9, "PBE0-D3(BJ)": 49.0, "r²SCAN-D4": 51.1, "ωB97M(2)": 51.2, "CCSD(T)": 55.5}, "agreement": "The 5 values agree on its sign. They span 9 kJ/mol, or 18% of ωB97M-V's.", "its_parts_kJ_per_mol": {"ωB97M-V electronic energy": 55.3, "spin–orbit shift": 3.6, "PBE0-D3(BJ) zero-point energy": -7.5, "heating to 298 K": -4.5}, "PBE0-D3(BJ)_entropy_at_298_K_J_per_mol_K": -147, "ωB97M-V_Gibbs_energy_at_1_bar_kJ_per_mol": {"298 K": 91, "500 K": 120, "700 K": 149}, "D3(BJ)_dispersion's_part_of_PBE0's_value_kJ_per_mol": -12.1}, "saddle_in_PBE0-D3(BJ)": {"imaginary_wavenumber_cm⁻¹": 699, "breaking": [{"bond": "N–H", "length_Å": 1.881, "order": 0.14}, {"bond": "Ir–I", "length_Å": 2.661, "order": 0.44}], "forming": [{"bond": "I–H", "length_Å": 1.686, "order": 0.81}, {"bond": "Ir–N", "length_Å": 1.967, "order": 0.76}], "moving_hydrogen's_intrinsic_charge_e": 0.12, "centre's_intrinsic_charge_e": 0.55, "atoms_Å": "Ir 0.000 0.000 0.000; I 1.448 -1.037 -1.790; I 1.523 2.011 0.479; I -1.320 -0.001 2.311; N -1.460 -1.229 -0.478; H -1.865 -1.281 1.358; H -2.393 -0.837 -0.531; H -1.323 -1.877 -1.246"}}, "rates": {"method": "Transition-state theory for this one path, with no tunnelling or recrossing, for a free precursor molecule in 100 Pa of the co-reactant. It's capped where the step or its reverse would outrun the collisions of hard spheres 5 Å across. Where the two bind by over about 90 kJ/mol, most of the precursor can be held as their complex, and reacts more slowly than this. No saddle in the product's spin was searched, nor the crossing to it, so the real rate may be higher or lower by powers of ten. It's the forward rate alone, in the high-pressure limit, so a small molecule at a reactor's pressure can be far slower, and a surface far faster. The rates aren't checked against measurements, and an error of 10 kJ/mol changes one 8-fold at 300 °C. The methods share their entropies, whose error can be tenfold too, and isn't in the spread.", "200 °C": {"log10_of_the_rate_per_s": {"ωB97M-V": -2.9, "PBE0-D3(BJ)": -3.1, "r²SCAN-D4": -3.3, "ωB97M(2)": -3.3, "CCSD(T)": -3.8}, "spread_across_methods_in_powers_of_ten": 0.9, "in_ωB97M-V": {"set_by": "the saddle", "ΔH_kJ_per_mol": 48, "log10_of_the_prefactor_of_exp(−ΔH/RT)_per_s": 2.4}}, "300 °C": {"log10_of_the_rate_per_s": {"ωB97M-V": -1.9, "PBE0-D3(BJ)": -2.1, "r²SCAN-D4": -2.3, "ωB97M(2)": -2.3, "CCSD(T)": -2.7}, "spread_across_methods_in_powers_of_ten": 0.8, "in_ωB97M-V": {"set_by": "the saddle", "ΔH_kJ_per_mol": 49, "log10_of_the_prefactor_of_exp(−ΔH/RT)_per_s": 2.6}}, "400 °C": {"log10_of_the_rate_per_s": {"ωB97M-V": -1.1, "PBE0-D3(BJ)": -1.3, "r²SCAN-D4": -1.5, "ωB97M(2)": -1.5, "CCSD(T)": -1.8}, "spread_across_methods_in_powers_of_ten": 0.7, "in_ωB97M-V": {"set_by": "the saddle", "ΔH_kJ_per_mol": 50, "log10_of_the_prefactor_of_exp(−ΔH/RT)_per_s": 2.8}}}, "species": [{"species": "IrI3", "name": "iridium triiodide", "formula": "I3Ir", "spin": "triplet", "⟨S²⟩_in_ωB97M-V": 2.022, "spins_tried": ["singlet", "triplet", "quintet"], "electronic_energies_of_other_low_spins_over_this_one_kJ_per_mol": {"singlet": {"ωB97M-V": 2.1, "PBE0-D3(BJ)": 7.9, "r²SCAN-D4": 12.7, "ωB97M(2)": -6.5}, "quintet": {"ωB97M-V": 21.4, "PBE0-D3(BJ)": 18.1, "r²SCAN-D4": 13.8, "ωB97M(2)": 30.3}}, "starts_relaxed": {"by the learned potential": 54, "by DFT, until clearly higher": 15}, "in_PBE0-D3(BJ)": {"bonds_to_the_centre": [{"ligand": "I", "count": 3, "distances_Å": {"Ir–I": 2.482}, "bond_order": 0.95, "relaxed_force_constant_N_per_m": 212, "ligand's_intrinsic_charge_e": -0.15}], "angles_degrees": {"I–Ir–I": [106, 149]}, "centre's_charge_e": {"intrinsic": 0.36, "Bader": 0.25}, "centre's_intrinsic_spin_population": 1.27, "dipole_moment_D": 0.39, "highest_filled_level_eV": -6.78, "orbital_gap_eV": 2.33, "zero_point_energy_kJ_per_mol": 4.8, "entropy_at_298_K_J_per_mol_K": 401, "strongest_harmonic_infrared_bands_[cm⁻¹,km/mol]": [[183, 1], [227, 5], [239, 51]], "atoms_Å": "Ir 0.000 0.000 0.000; I 1.340 -0.901 -1.884; I 0.066 2.470 -0.247; I -1.376 -0.438 2.018"}}, {"species": "NH3", "name": "ammonia", "formula": "H3N", "smiles": "N", "spin": "singlet"}, {"species": "IrI2(NH2)", "name": "amidodiiodoiridium", "formula": "H2I2IrN", "spin": "singlet", "spins_tried": ["singlet", "triplet", "quintet"], "electronic_energies_of_other_low_spins_over_this_one_kJ_per_mol": {"triplet": {"ωB97M-V": 36.2, "PBE0-D3(BJ)": 37.2, "r²SCAN-D4": 31.8, "ωB97M(2)": 50.8}}, "starts_relaxed": {"by the learned potential": 58, "by DFT, until clearly higher": 17}, "in_PBE0-D3(BJ)": {"bonds_to_the_centre": [{"ligand": "I", "count": 2, "distances_Å": {"Ir–I": 2.48}, "bond_order": 0.9, "relaxed_force_constant_N_per_m": 226, "ligand's_intrinsic_charge_e": -0.19}, {"ligand": "NH2", "count": 1, "distances_Å": {"Ir–N": 1.794}, "bond_order": 1.18, "relaxed_force_constant_N_per_m": 567, "ligand's_intrinsic_charge_e": -0.04}], "angles_degrees": {"I–Ir–I": [123], "I–Ir–N": [118]}, "centre's_charge_e": {"intrinsic": 0.43, "Bader": 0.48}, "dipole_moment_D": 3.29, "highest_filled_level_eV": -6.3, "orbital_gap_eV": 3.0, "zero_point_energy_kJ_per_mol": 72.6, "entropy_at_298_K_J_per_mol_K": 372, "strongest_harmonic_infrared_bands_[cm⁻¹,km/mol]": [[154, 16], [615, 163], [818, 49], [3486, 69], [3604, 37]], "atoms_Å": "Ir 0.000 0.000 0.000; I -2.266 0.605 -0.806; I 0.837 0.581 2.261; N 1.087 -0.902 -1.106; H 1.722 -0.434 -1.744; H 1.110 -1.915 -1.138"}}, {"species": "HI", "name": "hydrogen iodide", "formula": "HI", "smiles": "I", "spin": "singlet"}], "notes_on_the_results": {"doubts": ["The methods disagree on the spin of IrI3: the singlet is lower in ωB97M(2). Every value is for the triplet.", "The DFT code warned of IrI3 in CCSD(T) (reference not lowest), so that method's value is less sure.", "The DFT code warned of the saddle in CCSD(T) (large singles), so that method's value is less sure."]}, "run_times": ["search over shapes, conformers and spins, with the learned potential OrbMol-v2, 4 runs (2 to 6 atoms): 10 to 34 s each on 4 vCPUs (AMD EPYC).", "PBE0-D3(BJ) relaxations and vibrations, in the DFT code, 2 runs (4 to 6 atoms): 6,204 to 7,726 s each on 8 vCPUs (AMD EPYC).", "single points in four functionals, with PBE0's charges and bond orders, in the DFT code, 6 runs (4 to 8 atoms): 256 to 548 s each on 8 vCPUs (AMD EPYC).", "PBE0-D3(BJ) relaxations and vibrations, in the DFT code, 2 runs (2 to 4 atoms): 7 to 9 s each on 4 vCPUs (AMD EPYC).", "single points in four functionals, with PBE0's charges and bond orders, in the DFT code, 2 runs (2 to 4 atoms): 8 to 15 s each on 4 vCPUs (AMD EPYC).", "PBE0 single points without and with spin–orbit coupling, in the DFT code, 4 runs (2 to 6 atoms): 3 to 137 s each on 4 vCPUs (AMD EPYC).", "CCSD(T) in a triple-zeta basis, and MP2 in a quadruple-zeta one, in the DFT code, 3 runs (4 to 6 atoms): 105 to 3,221 s each on 16 vCPUs (AMD EPYC, Intel Xeon).", "CCSD(T) in a triple-zeta basis, and MP2 in a quadruple-zeta one, in the DFT code, 2 runs (2 to 4 atoms): 3 s each on 4 vCPUs (AMD EPYC).", "search for the saddle point, with the learned potential OrbMol-v2 (8 atoms): 111 s on 4 vCPUs (AMD EPYC).", "PBE0-D3(BJ) saddle search and vibrations, in the DFT code (8 atoms): 3,570 s on 8 vCPUs (AMD EPYC).", "PBE0 single points without and with spin–orbit coupling, in the DFT code (8 atoms): 128 s on 8 vCPUs (AMD EPYC).", "CCSD(T) in a triple-zeta basis, and MP2 in a quadruple-zeta one, in the DFT code, in which at least one calculation stopped for want of memory (8 atoms): 712 s on 16 vCPUs (AMD EPYC).", "CCSD(T) in a triple-zeta basis, and MP2 in a quadruple-zeta one, in the DFT code (8 atoms): 2,355 s on 32 vCPUs (AMD EPYC)."]}